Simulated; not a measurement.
{"material": "amorphous SiO₂/largely crystalline HfO₂ with an oxide layer of 50% Sc and 50% W", "family": "dipole layers between amorphous silica and largely crystalline hafnia", "design": {"dopant": "W", "codopant": "Sc", "share": 50}, "added_cations_1e14_per_cm2": {"Sc": 3.63, "W": 3.63}, "method": "Learned potentials made this structure. NEP89 quenched the two films, and PET-MAD relaxed them, and then, with every mass set to 25 u, melted the middle of the stack at 5000 K, held it at 3200 K for 4.5 ps, cooled it to 1400 K in 9 ps and then to 100 K, and relaxed it. r²SCAN at 500 eV (PAW, Γ point, dipole correction) then relaxed it for up to 12 steps, towards 0.12 eV/Å. Atoms tagged 0 stayed where the potentials put them, and those tagged 2 moved as one body. The undoped stacks' and crystalline oxides' values were calculated beforehand in the DFT code, with the same PAW files. A threshold shift is the vacuum step of a blank, which is the same stack with a layer of HfO₂, less this stack's.", "check_against_measurements": "This method missed its check: for six elements, differences between mean shifts were 0.32 V off, where 0.25 was allowed and predicting no change gives 0.44. That supports a large change's direction, and not its size. The other quantities are unchecked. Measured with Sc alone, in other stacks: −0.05 V for a whole film of its oxide, with fixed charge taken out (Adachi et al., ECS Transactions 11(4), 157, 2007). No measured shift was compared for W.", "limits": "There is no silicon channel, gate metal or fixed charge, and the layer was put at the interface by hand. The potentials have no explicit long-range electrostatics. PET-MAD's energies favour large dipoles more than r²SCAN's do, so it probably exaggerates differences between layers. The slab's free faces can set its gap. The melt's height is fixed by an assumed volume for each oxide, which the added thickness mostly repeats.", "note": "This is one small glass. Its step scatters from glass to glass by 0.6 to 1.2 V, depending on the layer, so only the mean of many is a prediction. A state's shares are as the DFT code divides it among the atoms, and another division would give other shares.", "zero_of_the_shifts": "The blank only adds HfO₂ to HfO₂, which should shift nothing, yet its vacuum step lies 0.26 ± 0.05 V from that of the stack with no layer, for an unknown cause. So the zero of these shifts is unsure by about that much, and those from the blank were mostly more negative than the measured ones. This layer's mean shift is negative from the blank and positive from the stack with no layer, so the calculation doesn't show which way it moves a threshold.", "threshold_shift_of_all_cells_V": {"mean": -0.121, "standard_error": 0.074, "cells": 128, "mean_from_the_stack_with_no_layer": 0.144}, "r2SCAN": {"vacuum_step_hafnia_less_silica_eV": -1.483, "slab_gap_eV": 3.163, "highest_filled_state_shares": {"O": 0.95, "Si": 0.03, "Hf": 0.0, "Sc": 0.02, "W": 0.0}, "lowest_empty_state_shares": {"O": 0.34, "Si": 0.0, "Hf": 0.04, "Sc": 0.08, "W": 0.53}, "threshold_shift_V": -0.125, "largest_force_left_eV_per_angstrom": 0.129, "dopants": {"Sc": {"effective_coordination_number": 4.61, "oxygen_bond_angstrom": 2.051, "share_of_its_oxygens_on_Si": 0.17, "share_of_its_oxygens_on_Hf": 0.61}, "W": {"effective_coordination_number": 5.2, "oxygen_bond_angstrom": 1.875, "share_of_its_oxygens_on_Si": 0.15, "share_of_its_oxygens_on_Hf": 0.55}}, "Si_O_Si_bridges": 43, "oxygens_on_one_Si": 10, "O_O_bonds": 0}, "structure_from_the_learned_potentials": {"cell_angstrom": [10.5, 10.5, 30.0], "elements": "O O O Si O Si O Si O O O Si Si O Si O Si O O Si O O O Si Si O O O Si Si O Si O Si O Si O Si O Si O O Si O Si O O O O Si O O O O O O O O O O Si O Si O Si O O O O O Si O Hf Hf O Hf O O O O O O Hf O Hf Hf O Hf O Hf O O O O O Hf Hf Hf O O Hf O Hf O O O O Hf Hf O O O Hf O O O Hf O O Hf O O O Hf O O O O O O Hf O Hf O O O Hf O O Hf O O Hf O Sc O Sc O O W W O O Sc W O O O O O Sc O W O O O O O O O", "tags": "11101001101000111110100100000011100101010110010010110101001111001000111022211212212212111122111211121212112121212212112221222121211121221212122111111111111111111111111111", "positions_angstrom": [[2.816, 5.452, 9.97], [5.484, 0.681, 11.928], [4.316, 0.275, 9.812], [3.048, 6.274, 8.588], [4.09, 7.39, 14.368], [3.704, 4.766, 6.123], [3.866, 1.414, 7.634], [4.224, 1.242, 11.116], [0.436, 10.286, 12.398], [5.513, 8.206, 5.509], [5.988, 6.249, 10.144], [8.765, 9.824, 6.441], [5.03, 0.634, 8.45], [2.208, 0.648, 5.685], [1.927, 10.018, 11.787], [5.3, 10.42, 14.599], [5.743, 7.47, 9.111], [7.444, 0.49, 16.237], [8.313, 1.459, 10.024], [8.962, 6.721, 6.632], [4.175, 4.698, 16.894], [8.94, 5.704, 7.912], [10.147, 10.12, 5.597], [2.797, 8.369, 14.19], [7.987, 1.631, 8.428], [7.657, 6.452, 5.662], [0.04, 3.918, 9.069], [5.44, 9.821, 7.559], [5.764, 9.775, 5.952], [8.961, 4.293, 8.709], [2.801, 0.878, 11.826], [8.379, 8.509, 10.281], [0.491, 1.236, 9.509], [3.611, 1.467, 6.033], [2.461, 5.691, 5.52], [4.256, 10.394, 15.787], [8.666, 0.412, 7.631], [8.422, 2.093, 11.52], [1.766, 6.825, 7.767], [0.545, 10.098, 9.223], [6.324, 6.992, 7.706], [8.004, 4.453, 10.003], [3.145, 4.132, 10.895], [6.371, 1.542, 8.501], [6.106, 6.777, 6.1], [9.57, 6.287, 15.164], [8.414, 3.063, 7.779], [5.112, 5.533, 5.697], [1.65, 9.507, 10.274], [1.471, 6.856, 6.158], [6.834, 8.65, 9.657], [9.638, 9.268, 9.531], [4.819, 0.511, 5.357], [3.699, 4.746, 12.245], [8.879, 8.308, 7.037], [4.292, 2.854, 10.718], [3.632, 4.993, 7.744], [3.628, 3.132, 5.711], [2.76, 8.956, 12.691], [9.884, 2.783, 11.446], [9.409, 9.954, 12.785], [8.555, 6.908, 10.484], [1.202, 9.896, 6.103], [1.726, 8.403, 5.624], [7.418, 5.771, 10.817], [1.096, 9.805, 7.708], [4.09, 7.516, 8.787], [7.354, 10.024, 5.624], [8.497, 9.07, 11.802], [1.808, 3.233, 10.821], [0.435, 2.752, 10.18], [10.402, 6.494, 5.891], [4.17, 9.437, 24.209], [9.427, 9.432, 24.221], [5.317, 0.684, 24.643], [8.29, 9.7, 20.53], [1.566, 0.688, 21.043], [0.39, 2.432, 22.825], [1.484, 4.136, 21.031], [5.642, 5.936, 22.824], [5.313, 4.187, 24.638], [7.374, 6.357, 18.625], [4.166, 5.934, 24.209], [8.173, 2.432, 22.638], [5.456, 0.402, 18.903], [1.508, 0.684, 23.107], [2.998, 9.394, 15.438], [0.6, 2.333, 20.554], [0.288, 10.383, 16.72], [7.829, 2.423, 20.377], [0.393, 9.434, 22.826], [8.168, 5.936, 22.638], [9.356, 1.037, 20.578], [4.886, 7.243, 17.339], [4.967, 10.062, 17.188], [1.502, 7.683, 23.103], [6.4, 1.212, 13.545], [1.966, 0.533, 17.648], [7.214, 7.748, 20.879], [2.876, 0.689, 24.582], [0.672, 7.742, 19.072], [0.07, 7.679, 24.636], [2.838, 5.76, 20.471], [5.312, 7.685, 24.64], [1.271, 7.802, 14.368], [7.216, 9.614, 18.787], [8.131, 0.685, 24.6], [8.16, 5.965, 20.473], [4.167, 2.434, 24.211], [4.701, 6.296, 20.172], [2.916, 5.931, 22.62], [2.341, 6.628, 18.672], [1.504, 4.182, 23.104], [2.921, 9.445, 22.622], [9.921, 6.618, 20.149], [5.648, 9.437, 22.83], [5.706, 7.581, 19.133], [8.362, 4.051, 16.936], [2.873, 4.186, 24.578], [9.424, 2.43, 24.221], [0.388, 5.931, 22.821], [1.862, 7.672, 20.883], [8.127, 7.685, 24.595], [6.758, 4.185, 23.12], [0.07, 4.181, 24.639], [1.618, 3.568, 16.565], [2.92, 2.432, 22.62], [9.498, 3.494, 19.637], [2.874, 7.686, 24.572], [6.8, 0.641, 20.944], [10.22, 3.424, 17.688], [0.987, 2.016, 18.605], [9.422, 5.93, 24.22], [5.653, 2.551, 16.579], [8.126, 4.184, 24.594], [8.177, 9.442, 22.639], [8.914, 10.089, 17.375], [0.074, 0.681, 24.642], [3.536, 0.861, 19.134], [6.762, 0.686, 23.124], [0.373, 5.325, 17.846], [5.647, 2.434, 22.831], [6.757, 7.685, 23.121], [4.768, 4.835, 14.568], [8.062, 6.154, 16.7], [2.636, 6.285, 16.093], [4.058, 3.111, 15.524], [7.64, 2.612, 14.794], [7.037, 5.447, 12.317], [7.43, 2.323, 16.519], [4.645, 6.249, 15.753], [0.551, 7.764, 16.969], [6.794, 2.01, 18.73], [5.533, 4.207, 12.728], [2.276, 5.087, 17.462], [9.084, 1.732, 17.468], [7.105, 2.755, 12.129], [6.488, 6.304, 15.643], [4.977, 2.511, 13.858], [8.542, 0.872, 12.738], [2.915, 9.741, 20.47], [3.291, 1.223, 16.137], [10.219, 7.892, 15.402], [8.623, 8.263, 16.509], [9.445, 9.241, 14.242], [4.813, 9.208, 19.927], [7.142, 4.224, 20.96], [9.69, 9.222, 19.146], [1.887, 9.4, 18.776], [2.904, 4.288, 18.975]]}, "structure_after_r2SCAN": {"cell_angstrom": [10.5, 10.5, 30.0], "elements": "O O O Si O Si O Si O O O Si Si O Si O Si O O Si O O O Si Si O O O Si Si O Si O Si O Si O Si O Si O O Si O Si O O O O Si O O O O O O O O O O Si O Si O Si O O O O O Si O Hf Hf O Hf O O O O O O Hf O Hf Hf O Hf O Hf O O O O O Hf Hf Hf O O Hf O Hf O O O O Hf Hf O O O Hf O O O Hf O O Hf O O O Hf O O O O O O Hf O Hf O O O Hf O O Hf O O Hf O Sc O Sc O O W W O O Sc W O O O O O Sc O W O O O O O O O", "tags": "11101001101000111110100100000011100101010110010010110101001111001000111022211212212212111122111211121212112121212212112221222121211121221212122111111111111111111111111111", "positions_angstrom": [[2.812, 5.486, 9.977], [5.246, 1.056, 12.156], [4.447, 0.245, 9.877], [3.048, 6.274, 8.588], [4.096, 8.015, 14.746], [3.704, 4.766, 6.123], [3.866, 1.414, 7.634], [4.124, 1.326, 11.052], [0.358, 10.354, 12.371], [5.513, 8.206, 5.509], [6.028, 6.264, 10.144], [8.765, 9.824, 6.441], [5.03, 0.634, 8.45], [2.208, 0.648, 5.685], [1.837, 10.061, 11.75], [5.408, 10.97, 14.934], [5.744, 7.482, 9.11], [7.12, 0.901, 17.141], [8.28, 1.521, 10.044], [8.962, 6.721, 6.632], [4.23, 5.216, 17.105], [8.94, 5.704, 7.912], [10.147, 10.12, 5.597], [2.752, 8.823, 14.29], [7.987, 1.631, 8.428], [7.657, 6.452, 5.662], [0.04, 3.918, 9.069], [5.44, 9.821, 7.559], [5.764, 9.775, 5.952], [8.961, 4.293, 8.709], [2.679, 0.931, 11.695], [8.363, 8.584, 10.287], [0.517, 1.277, 9.524], [3.611, 1.467, 6.033], [2.461, 5.691, 5.52], [4.095, 10.996, 15.821], [8.666, 0.412, 7.631], [8.403, 2.186, 11.528], [1.766, 6.825, 7.767], [0.526, 10.139, 9.211], [6.324, 6.992, 7.706], [8.043, 4.497, 10.029], [3.16, 4.128, 10.824], [6.371, 1.542, 8.501], [6.106, 6.777, 6.1], [9.589, 6.678, 15.546], [8.414, 3.063, 7.779], [5.112, 5.533, 5.697], [1.596, 9.486, 10.259], [1.471, 6.856, 6.158], [6.81, 8.683, 9.667], [9.596, 9.37, 9.535], [4.819, 0.511, 5.357], [3.871, 4.648, 12.146], [8.879, 8.308, 7.037], [4.103, 2.82, 10.387], [3.632, 4.993, 7.744], [3.628, 3.132, 5.711], [2.672, 9.024, 12.689], [9.883, 2.808, 11.462], [9.34, 10.043, 12.817], [8.603, 6.988, 10.41], [1.202, 9.896, 6.103], [1.726, 8.403, 5.624], [7.489, 5.853, 10.795], [1.096, 9.805, 7.708], [4.09, 7.516, 8.787], [7.354, 10.024, 5.624], [8.47, 9.115, 11.831], [1.739, 3.368, 10.943], [0.446, 2.795, 10.213], [10.402, 6.494, 5.891], [4.33, 9.952, 24.55], [9.586, 9.947, 24.562], [5.476, 1.199, 24.984], [8.341, 10.195, 20.887], [1.715, 1.231, 21.377], [0.55, 2.947, 23.166], [1.6, 4.644, 21.354], [5.802, 6.45, 23.165], [5.472, 4.701, 24.979], [7.505, 6.833, 18.954], [4.326, 6.448, 24.55], [8.332, 2.947, 22.979], [5.571, 0.827, 18.856], [1.667, 1.199, 23.448], [2.858, 10.184, 15.141], [0.698, 2.828, 20.853], [0.432, 10.903, 17.125], [7.901, 2.915, 20.709], [0.553, 9.948, 23.167], [8.327, 6.45, 22.979], [9.462, 1.546, 20.885], [5.063, 7.747, 17.602], [4.363, 10.541, 17.359], [1.662, 8.197, 23.444], [6.398, 1.603, 13.615], [2.195, 1.053, 17.967], [7.303, 8.227, 21.236], [3.036, 1.203, 24.923], [0.79, 8.338, 19.425], [0.229, 8.193, 24.977], [2.917, 6.282, 20.79], [5.472, 8.199, 24.981], [1.287, 8.212, 14.693], [7.256, 9.984, 19.165], [8.29, 1.199, 24.941], [8.301, 6.471, 20.812], [4.327, 2.948, 24.552], [4.776, 6.819, 20.495], [3.075, 6.445, 22.961], [2.355, 7.136, 18.998], [1.663, 4.697, 23.445], [3.081, 9.959, 22.962], [10.03, 7.215, 20.512], [5.807, 9.952, 23.171], [5.831, 8.059, 19.458], [8.374, 4.47, 17.182], [3.032, 4.7, 24.918], [9.584, 2.944, 24.562], [0.547, 6.446, 23.162], [1.995, 8.196, 21.227], [8.287, 8.199, 24.936], [6.918, 4.699, 23.461], [0.229, 4.696, 24.98], [1.638, 4.112, 16.83], [3.08, 2.946, 22.961], [9.566, 3.965, 19.906], [3.033, 8.201, 24.913], [6.963, 1.134, 21.323], [10.279, 3.856, 17.961], [1.118, 2.533, 18.906], [9.581, 6.445, 24.561], [5.686, 3.157, 16.858], [8.286, 4.698, 24.935], [8.336, 9.956, 22.98], [9.036, 10.557, 17.741], [0.233, 1.196, 24.982], [3.727, 1.435, 19.428], [6.922, 1.2, 23.465], [0.404, 5.755, 18.201], [5.806, 2.949, 23.172], [6.917, 8.2, 23.462], [4.556, 5.46, 14.671], [8.035, 6.559, 17.005], [2.672, 6.837, 16.458], [4.109, 3.69, 15.696], [7.737, 2.554, 15.15], [7.19, 5.685, 12.343], [7.418, 2.747, 16.874], [4.664, 6.76, 16.04], [0.515, 8.249, 17.302], [6.823, 2.533, 19.086], [5.589, 4.722, 12.993], [2.287, 5.594, 17.772], [9.144, 2.155, 17.676], [7.172, 2.969, 12.196], [6.507, 6.6, 15.85], [5.248, 3.086, 14.156], [8.459, 0.958, 12.742], [3.106, 10.319, 20.799], [3.249, 1.886, 16.198], [10.216, 8.304, 15.695], [8.637, 8.833, 16.717], [9.404, 9.449, 14.326], [4.911, 9.736, 20.058], [7.286, 4.738, 21.312], [9.761, 9.774, 19.473], [1.998, 9.967, 19.169], [3.025, 4.827, 19.239]]}, "run_times": ["melt and quench of 2 cells with the learned potential PET-MAD, 64 runs (170 atoms): 4,254 to 5,451 s each on 4 vCPUs (AMD EPYC).", "r²SCAN relaxation, 128 runs (170 atoms): 150 to 1,060 s each on 16 vCPUs (AMD EPYC, Intel Xeon).", "HSE06 single point, 4 runs (170 atoms): 448 to 1,343 s each on 16 vCPUs (AMD EPYC, Intel Xeon)."]}